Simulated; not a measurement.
{"formula": "ScInCl6", "space_group": "C2", "property": "one free layer's structure and bands, and the energy to peel it off the crystal", "method": {"name": "r²SCAN+rVV10, with HSE06 for the gap that is marked so", "program": "dft", "known_error": "In our tests its exfoliation energies lay within the wide scatter of measurements for three crystals and 35% under the one measurement for a fourth, the gaps of 11 monolayers were on average a fifth narrower than tunnelling spectra give on a substrate (which itself narrows them), and the ionisation energies of three dichalcogenides were within 0.15 eV of the usual values on a substrate, so that with the narrow gaps their affinities came out 0.4 to 0.6 eV too large, while wide-gap BN's ionisation energy was 1.5 eV too small. Those tests were all without HSE06."}, "notes": ["The layer's values leave out spin–orbit coupling.", "The shortest contact between the crystal's layers is Cl–Cl.", "The layer was relaxed with about 14 Å of vacuum between its images, keeping its symmetry, and wasn't tested for distortions or unstable vibrations. Its cell is converged to about 0.3% by its stress, with any steps made between relaxations in fixed cells.", "The space group and the ground state are the bulk crystal's, as are the sizes of the errors in the later notes, though their warnings about the method hold for the layer too.", "The remaining notes are on the crystal's structure and ground state.", "The gap of a halide in r²SCAN+rVV10 is typically 25 to 35% too narrow, by our tests."], "caution": "Some of these results are doubtful; see the notes after them.", "structure": {"free_layer": {"layer_group_in_its_standard_setting": "p312", "cell": {"a": 6.395, "b": 6.395, "gamma": 120.0}, "columns": ["element", "x", "y", "height_Å"], "atoms": [["Sc", 0.3333, 0.6667, 0.0], ["In", 0.0, 0.0, 0.0], ["Cl", 0.0249, 0.6877, -1.434], ["Cl", 0.3123, 0.3372, -1.434], ["Cl", 0.6628, 0.9751, -1.434], ["Cl", 0.0249, 0.3372, 1.434], ["Cl", 0.3123, 0.9751, 1.434], ["Cl", 0.6628, 0.6877, 1.434]], "relaxed_in": "r²SCAN+rVV10"}, "bulk_crystal": {"cell": {"a": 6.39, "b": 11.047, "c": 6.274, "beta": 109.55}, "sites": [["Sc", "2a", 0, 0, 0], ["In", "2a", 0, 0.3327, 0], ["Cl", "4c", 0.2237, 0.1645, 0.2446], ["Cl", "4c", 0.2419, 0.9911, 0.76], ["Cl", "4c", 0.2475, 0.344, 0.7594]], "relaxed_in": "r²SCAN+rVV10", "starting_structure": "a calculated one from the Open Quantum Materials Database"}}, "values": {"exfoliation_energy_meV_per_Å2": 10.8, "exfoliation_energy_meV_per_atom": 48, "layer_band_gap_eV": 4.06, "layer_gap_is_direct": null, "layer_least_direct_gap_eV": 4.08, "layer_least_direct_gap_at": "Γ", "layer_band_gap_hse06_eV": 5.03, "layer_ionisation_energy_eV": 8.55, "layer_electron_affinity_eV": 4.49, "layer_magnetic_order": "none", "layer_thickness_between_outermost_nuclei_Å": 2.87, "layer_strain_when_freed_percent": {"least": 0.1, "greatest": 0.2}, "layer_spacing_in_the_crystal_Å": 5.91, "shortest_contact_between_layers_Å": 3.66}, "ground_state": {"method": "r²SCAN+rVV10", "program": "dft", "energy_above_hull_meV_per_atom": 12, "magnetic_order": "none"}, "notes_on_the_results": {"notes": ["The layer's gap comes out indirect, with its valence top at K and its conduction bottom at Γ, but by under 0.1 eV, too little for the method to settle.", "In HSE06, by the DFT code, at the same positions and without spin–orbit coupling, the layer's gap is 5.03 eV, direct or nearly so. The crystal's gap in HSE06 is 4.83 eV."]}, "run_times": {"this_property": ["r²SCAN+rVV10 single point, 9 runs (8 atoms): from 5 s (16 k-points, cell with vacuum) to 12 s (80 k-points) on 4 vCPUs, summing to 80 s.", "r²SCAN+rVV10 relaxation in a fixed cell, 4 runs (8 atoms, 16 k-points, cell with vacuum, 4 steps): 11 to 22 s each on 4 vCPUs, summing to 64 s.", "r²SCAN+rVV10 single point with band energies, 2 runs (8 atoms, 16 k-points, cell with vacuum): 9 s (bands at 18 k-points) and 25 s (bands at 20 k-points) on 4 vCPUs.", "HSE06 single point with band energies, 2 runs (8 atoms): 11 s (3×3×3 k-mesh, bands at 4 k-points) and 27 s (12 k-points, bands at 3 k-points, cell with vacuum) on 16 vCPUs (AMD EPYC).", "Together these used 22 vCPU-minutes."]}}